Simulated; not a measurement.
{"formula": "Ca5V3O12F", "space_group": "P-1", "property": "electric field gradients and quadrupole couplings", "method": {"name": "r²SCAN", "program": "dft", "known_error": "In our tests on 74 crystals, 83 quadrupole couplings of various elements lay typically 10% from the measured ones, and within 25% four times in five, though small ones can be far off."}, "notes": ["The gradients are for atoms at rest. Vzz is the tensor's principal value of largest size. A coupling is the size of eQVzz/h, for the isotope's tabulated quadrupole moment Q (Stone, IAEA, INDC(NDS)-0833, 2021). A site's number counts its element's sites in the structure's order.", "The remaining notes are on the crystal's structure and ground state.", "In our tests on thirteen oxides of pentavalent V, the gap in r²SCAN was from 13% narrower than the measured one to 30% wider, and more often wider."], "caution": "Some of these results are doubtful; see the notes after them.", "structure": {"cell": {"a": 6.992, "b": 9.619, "c": 9.676, "alpha": 119.82, "beta": 91.01, "gamma": 90.43}, "sites": [["Ca", "2i", 0.0029, 0.1609, 0.3061], ["Ca", "2i", 0.2393, 0.7348, 0.0028], ["Ca", "2i", 0.2502, 0.2591, 0.7564], ["Ca", "2i", 0.2613, 0.4971, 0.2436], ["Ca", "2i", 0.4981, 0.1613, 0.3474], ["V", "2i", 0.2386, 0.524, 0.6322], ["V", "2i", 0.2417, 0.8692, 0.3961], ["V", "2i", 0.2705, 0.1018, 0.9727], ["O", "2i", 0.0413, 0.6038, 0.7451], ["O", "2i", 0.0631, 0.1502, 0.9153], ["O", "2i", 0.0732, 0.7233, 0.2985], ["O", "2i", 0.2131, 0.9703, 0.5997], ["O", "2i", 0.2219, 0.3216, 0.5118], ["O", "2i", 0.2453, 0.9879, 0.3118], ["O", "2i", 0.2792, 0.1924, 0.176], ["O", "2i", 0.2749, 0.8955, 0.8746], ["O", "2i", 0.2748, 0.6247, 0.529], ["O", "2i", 0.4157, 0.5618, 0.7686], ["O", "2i", 0.4474, 0.1696, 0.9018], ["O", "2i", 0.452, 0.7714, 0.3664], ["F", "2i", 0.2462, 0.4919, 1.0016]], "relaxed_in": "r²SCAN", "starting_structure": "a measured one from the Crystallography Open Database"}, "values": {"sites": {"Ca1": {"Vzz_1e21_V_per_m2": 2.92, "asymmetry": 0.84, "isotope": "43Ca", "quadrupole_coupling_size_MHz": 2.88, "highest_NQR_line_MHz": 0.57}, "Ca2": {"Vzz_1e21_V_per_m2": -2.4, "asymmetry": 0.68, "isotope": "43Ca", "quadrupole_coupling_size_MHz": 2.37, "highest_NQR_line_MHz": 0.483}, "Ca3": {"Vzz_1e21_V_per_m2": -2.48, "asymmetry": 0.81, "isotope": "43Ca", "quadrupole_coupling_size_MHz": 2.44, "highest_NQR_line_MHz": 0.487}, "Ca4": {"Vzz_1e21_V_per_m2": -2.7, "asymmetry": 0.74, "isotope": "43Ca", "quadrupole_coupling_size_MHz": 2.67, "highest_NQR_line_MHz": 0.538}, "Ca5": {"Vzz_1e21_V_per_m2": -3.37, "asymmetry": 0.6, "isotope": "43Ca", "quadrupole_coupling_size_MHz": 3.32, "highest_NQR_line_MHz": 0.685}, "V1": {"Vzz_1e21_V_per_m2": 2.9, "asymmetry": 0.75, "Vzz_axis": "at 44° to its shortest bond (to O)", "isotope": "51V", "quadrupole_coupling_size_MHz": 3.64, "highest_NQR_line_MHz": 0.734}, "V2": {"Vzz_1e21_V_per_m2": -2.84, "asymmetry": 0.86, "Vzz_axis": "at 74° to its shortest bond (to O)", "isotope": "51V", "quadrupole_coupling_size_MHz": 3.57, "highest_NQR_line_MHz": 0.705}, "V3": {"Vzz_1e21_V_per_m2": -2.64, "asymmetry": 0.65, "Vzz_axis": "at 84° to its shortest bond (to O)", "isotope": "51V", "quadrupole_coupling_size_MHz": 3.32, "highest_NQR_line_MHz": 0.679}, "O1": {"Vzz_1e21_V_per_m2": -1.4, "asymmetry": 0.84, "isotope": "17O", "quadrupole_coupling_size_MHz": 0.87, "highest_NQR_line_MHz": 0.236}, "O2": {"Vzz_1e21_V_per_m2": -1.64, "asymmetry": 0.18, "isotope": "17O", "quadrupole_coupling_size_MHz": 1.02, "highest_NQR_line_MHz": 0.303}, "O3": {"Vzz_1e21_V_per_m2": 1.36, "asymmetry": 0.9, "isotope": "17O", "quadrupole_coupling_size_MHz": 0.84, "highest_NQR_line_MHz": 0.226}, "O4": {"Vzz_1e21_V_per_m2": 1.37, "asymmetry": 0.24, "isotope": "17O", "quadrupole_coupling_size_MHz": 0.845, "highest_NQR_line_MHz": 0.251}, "O5": {"Vzz_1e21_V_per_m2": 1.07, "asymmetry": 0.83, "isotope": "17O", "quadrupole_coupling_size_MHz": 0.665, "highest_NQR_line_MHz": 0.181}, "O6": {"Vzz_1e21_V_per_m2": 1.37, "asymmetry": 0.85, "isotope": "17O", "quadrupole_coupling_size_MHz": 0.851, "highest_NQR_line_MHz": 0.231}, "O7": {"Vzz_1e21_V_per_m2": -1.34, "asymmetry": 0.83, "isotope": "17O", "quadrupole_coupling_size_MHz": 0.832, "highest_NQR_line_MHz": 0.226}, "O8": {"Vzz_1e21_V_per_m2": 1.39, "asymmetry": 0.4, "isotope": "17O", "quadrupole_coupling_size_MHz": 0.86, "highest_NQR_line_MHz": 0.251}, "O9": {"Vzz_1e21_V_per_m2": 1.4, "asymmetry": 0.79, "isotope": "17O", "quadrupole_coupling_size_MHz": 0.869, "highest_NQR_line_MHz": 0.238}, "O10": {"Vzz_1e21_V_per_m2": -1.55, "asymmetry": 0.79, "isotope": "17O", "quadrupole_coupling_size_MHz": 0.961, "highest_NQR_line_MHz": 0.263}, "O11": {"Vzz_1e21_V_per_m2": -1.33, "asymmetry": 0.91, "isotope": "17O", "quadrupole_coupling_size_MHz": 0.821, "highest_NQR_line_MHz": 0.221}, "O12": {"Vzz_1e21_V_per_m2": -1.49, "asymmetry": 0.54, "isotope": "17O", "quadrupole_coupling_size_MHz": 0.924, "highest_NQR_line_MHz": 0.263}, "F": {"Vzz_1e21_V_per_m2": -2.41, "asymmetry": 0.02}}}, "ground_state": {"method": "r²SCAN", "program": "dft", "energy_above_hull_meV_per_atom": 0, "magnetic_order": "none"}, "notes_on_the_results": {"notes": ["By Löwdin's projections, V1's d orbitals hold 3.31 electrons, and dxy + dx²−y² − (dxz + dyz)/2 − dz² is +0.02, with z along the axis of Vzz; V2's d orbitals hold 3.31 electrons, and dxy + dx²−y² − (dxz + dyz)/2 − dz² is −0.02, with z along the axis of Vzz; V3's d orbitals hold 3.31 electrons, and dxy + dx²−y² − (dxz + dyz)/2 − dz² is −0.02, with z along the axis of Vzz. These counts move charge from anions to cations, so they compare only between sites with like neighbours, and to about 0.03 electron. A positive imbalance makes Vzz more positive, but uneven p orbitals, which aren't counted, often outweigh it.", "Where the asymmetry is near 1, Vzz's sign and axis say little."]}, "run_times": {"this_property": ["r²SCAN single point with electric field gradients (42 atoms, 80 k-points): 29 s on 16 vCPUs (AMD EPYC).", "r²SCAN single point (42 atoms, 80 k-points): 51 s on 16 vCPUs (AMD EPYC).", "Together these used 21 vCPU-minutes."]}}